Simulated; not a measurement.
{"formula": "CrV(P2O7)2", "space_group": "P1", "property": "magnetic ground state among collinear orders", "method": {"name": "r²SCAN+U (U = 1 eV on Cr and 1 eV on V)", "program": "dft", "known_error": "On oxides and halides with a U in our tests, it told rightly whether a magnet has a net moment or is an antiferromagnet in 158 of 184, missed measured ordered moments by 0.3 μB on average, and gave an order to 10 of 11 that really have none. Its competing phases and elements may have used one too. Put on one zero, their energies agreed within 0.13 meV per atom in nine of ten, but about one magnetic run in fifty ended in another state."}, "notes": ["The moments are spins alone, and a site's is that within a sphere whose radius is about 0.4 of its atom's shortest bond.", "In our tests on oxides, the gap in r²SCAN with a U missed measured ones by 0.5 eV on average, and was about as often too wide as too narrow."], "caution": "Some of these results are doubtful; see the notes after them.", "values": {"magnetic_order": "ferromagnetic", "kind_of_order_is_decided_in_this_method": false, "net_moment_μB_per_formula_unit": 3.0, "magnetisation_T": 0.14, "site_moments_μB": {"Cr": 2.41, "V": 0.06}, "list_of_orders": [{"order": "parallel spins", "energy_meV_per_magnetic_atom": 0}, {"order": "spins opposed in none of the Cr–Cr pairs at 4.79 Å, all at 6.93 Å and all at 7.89 Å", "energy_meV_per_magnetic_atom": 0.7}, {"order": "spins opposed in none of the Cr–Cr pairs at 4.79 Å, all at 6.93 Å and none at 7.89 Å", "energy_meV_per_magnetic_atom": 0.9}, {"order": "spins opposed in all of the Cr–Cr pairs at 4.79 Å, all at 6.93 Å and none at 7.89 Å", "energy_meV_per_magnetic_atom": 1.0}]}, "structure": {"cell": {"a": 4.787, "b": 6.928, "c": 7.894, "alpha": 89.52, "beta": 89.23, "gamma": 74.33}, "sites": [["Cr", "1a", -0.0024, 0.0011, -0.0006], ["V", "1a", 0.4315, 0.5405, 0.499], ["P", "1a", 0.4549, 0.1591, 0.7631], ["P", "1a", 0.6053, 0.7672, 0.1798], ["P", "1a", 0.8252, 0.7747, 0.6876], ["P", "1a", 0.9846, 0.3787, 0.2605], ["O", "1a", 0.0726, 0.7141, 0.5577], ["O", "1a", 0.08, 0.1901, 0.1628], ["O", "1a", 0.1806, 0.1029, 0.8035], ["O", "1a", 0.2467, 0.4441, 0.3223], ["O", "1a", 0.3647, 0.8072, 0.0554], ["O", "1a", 0.3858, 0.3471, 0.6462], ["O", "1a", 0.4916, 0.7397, 0.3621], ["O", "1a", 0.6252, 0.6359, 0.6727], ["O", "1a", 0.6338, 0.1822, 0.9122], ["O", "1a", 0.6457, -0.0062, 0.6335], ["O", "1a", 0.783, 0.3733, 0.4145], ["O", "1a", 0.7905, 0.9099, 0.1873], ["O", "1a", 0.8054, 0.5463, 0.1368], ["O", "1a", 0.9288, 0.7804, 0.8645]], "relaxed_in": "r²SCAN+U (U = 1 eV on Cr and 1 eV on V)", "starting_structure": "a calculated one from the Materials Project"}, "ground_state": {"method": "r²SCAN+U", "program": "dft", "energy_above_hull_meV_per_atom": 27}, "notes_on_the_results": {"notes": ["By their coarse meshes of k-points, the list's energies can be several meV off.", "The magnetic order is undecided, since the lowest states are too close to rank with confidence. One of them has opposed spins and no net moment, and the values are for another.", "This is the lowest state found from nine collinear starts. The list's distances and energies, per Cr, are from rougher runs with fewer k-points, on the structure relaxed from parallel spins. With the full k-points, and relaxed only where that promised a gain, the best other state lies 0.7 meV per Cr higher. The gap depends on the order: in r²SCAN+U and on the same k-points, another state, with opposed spins and no net moment, has a gap that is 0.06 eV wider. In the rougher runs, an opposed order at +1.4 meV per Cr has a gap in r²SCAN+U that is 0.22 eV wider than parallel spins'. The list leaves out further states, from +1.0 up.", "The electrons with a U may settle in several states, and this is the lowest that a search found in this cell."]}}